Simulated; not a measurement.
{"material": "amorphous MgAl₂O₄", "defect": "Te in place of Al", "method": "These results are calculated by density functional theory, in the hybrid HSE06 unless a key names another functional. The film is modelled by 6 periodic cells, with no surface, which were chosen from 8 for a low energy and a wide gap. First the learned potential PET-MAD-S 1.6 quenched them from the melt at about 60 K/ps, with springs to keep hot anions from pairing. r²SCAN then aged each by keeping whichever of over 100 local disturbances lowered it, and r²SCAN+rVV10 relaxed it to zero stress. Plain r²SCAN then relaxed its atoms once more. Each site is a random Al atom of a cell. The film only relaxes about the defect, and isn't melted or annealed with it, so an impurity that was there during growth may be bonded otherwise. Our plane-wave PAW DFT code relaxed each charge at fixed volume and spin, first in r²SCAN (500 eV) from distorted starts and from the neighbouring charges' structures, and then in HSE06 (450 eV) from the best of those, at the k-point (¼, ¼, ¼), with Γ too for the band edges. Spin–orbit coupling and zero-point motion are left out. Charged cells have Kumagai and Oba's correction, and vertical levels that of Gake et al., both in our own code, with the film's dielectric constants from perturbation theory in r²SCAN, at Γ in one to three of its cells.", "known_error": "In our tests, mostly on vacancies, H and main-group guests in oxides and nitrides, a site's thermodynamic level in HSE06 moved by 0.05 eV in VASP at the same structures (root mean square), by 0.2 in a cell four times as large, and by 0.2 with 60% more starts, which moved a mean of six sites by 0.1. Most hardly moved, and a few by 1 eV or more. Those starts moved HSE06's vertical levels by 0.4 eV, and formation energies in both HSE06 and r²SCAN by 0.2, apart from two sites in Si₃N₄. Where we compared them, HSE06's gaps of such cells lay from about 1.5 eV under measured ones (SiO₂ and AlN) to about 1 over (Nb₂O₅), so whether a level near an edge is in a real film's gap isn't settled.", "check_against_measurements": "In HSE06, eleven vertical levels in amorphous oxides were 0.9 eV from measured absorption, photoemission and detrapping energies (root mean square), which misses our bar of 0.6, though an absorption also has the attraction that these leave out. The error in a change was 1.2 eV, against 2.1 for predicting none. HSE06's thermodynamic levels in two silicate glasses failed against redox potentials in melts: under 80% of pairs were in order, and changes were worse than predicting none. A melt compensates each charge and these cells don't, and the errors follow the defect's charge, by about 1 eV for each unit.", "definitions": "A level is the Fermi level at which two relaxed charges are equal in energy, whatever barrier lies between them. A vertical level keeps the atoms of its first charge, and has no attraction between electron and hole. Each method's edges are its own highest filled and lowest empty levels of the same cell with nothing added. They can be tail states, and they and the film's own traps can lie on the miscoordinated atoms that a fast quench leaves. U is the level at which a charge gains an electron less that at which it loses one. It is given only at sites where every carrier is on or beside the defect, and the spin on the Te changes in both steps with no bond between anions made or broken, so its mean needn't be the difference of the mean levels. A carrier counts as spread if under about half of it lies in a sphere of 15 atoms' volume. So small a cell can't hold a shallow, hydrogen-like state. A state with no unpaired electron is spin-restricted. Each method has its own state of each charge, which is the lowest that it found, except that one with a spread carrier has to be 0.7 eV lower to count, and one with a carrier trapped elsewhere 0.5 eV. Charges that weren't tried can be lower, as the film itself can trap further carriers. A bond is any contact within 0.45 Å of the covalent radii's sum that no third atom bridges at over 80°. Formation energies have the Fermi level at the method's own valence edge, and exchange atoms with trigonal Te and fcc Al. They leave out what the glass itself gained, where undoing the defect shows a gain. If the Te held all the change, its formal valence would be the charge plus 3. An atom's spin or share is that in its Voronoi cell.", "charges_tried": ["+3", "+2", "+1", "0"], "site": "3 of 6", "place_angstrom": [1.14, 7.04, 7.9], "bonds_of_the_Al_that_was_there_in_r2scan": "O at 1.75, O at 1.79, O at 1.79, O at 1.84 Å", "the_host_cells_atoms_by_number_of_bonds_in_r2scan": {"Al": {"4": 21, "5": 7, "6": 2}, "Mg": {"4": 1, "5": 12, "6": 2}, "O": {"2": 1, "3": 33, "4": 24, "5": 2}}, "structure_before_relaxing_made_from_the_r2scan_host": {"lattice_angstrom": [[10.257, -0.256, -0.118], [-0.259, 10.876, 0.151], [-0.118, 0.155, 10.275]], "positions_angstrom": {"Al1": [0.08, 9.85, 8.34], "Al2": [6.68, 8.64, 2.42], "Al3": [3.93, 1.21, 4.32], "Al4": [9.48, 2.02, 6.4], "Al5": [6.28, 7.71, 5.24], "Al6": [9.36, 8.42, 5.81], "Al7": [4.27, 3.64, 5.58], "Al8": [3.64, 8.59, 7.14], "Al9": [1.78, 1.08, 2.44], "Al10": [5.8, 4.53, 0.41], "Al11": [5.27, 0.43, 6.73], "Al12": [1.16, 3.9, 8.46], "Al13": [3.77, 10.62, 1.13], "Al14": [3.07, 3.81, 2.87], "Al15": [6.64, 5.72, 3.09], "Al16": [9.56, 0.28, 4.12], "Al17": [2.87, 5.58, 10.23], "Al18": [6.79, 10.56, 4.98], "Al19": [8.69, 4.76, 9.25], "Al20": [5.14, 2.03, 1.68], "Al21": [5.71, 8.4, 9.66], "Al22": [9.44, 7.4, 2.66], "Al23": [7.99, 2.78, 1.18], "Al24": [7.28, 2.84, 4.12], "Al25": [9.57, 4.56, 3.01], "Al26": [2.18, 1.19, 9.65], "Al27": [8.18, 6.97, 7.84], "Al28": [7.14, -0.04, 0.46], "Al29": [7.73, 10.25, 8.13], "Mg30": [1.93, 0.37, 6.34], "Mg31": [3.72, 7.47, 2.18], "Mg32": [9.62, 1.3, 9.29], "Mg33": [0.47, 7.15, 0.47], "Mg34": [3.81, 6.49, 5.07], "Mg35": [9.17, 4.87, 5.99], "Mg36": [2.66, 8.81, 10.04], "Mg37": [5.04, 6.29, 7.92], "Mg38": [1.63, 9.12, 3.28], "Mg39": [6.68, 3.42, 6.85], "Mg40": [9.62, 10.1, 1.17], "Mg41": [0.87, 3.24, 1.13], "Mg42": [4.36, 3.18, 8.61], "Mg43": [1.13, 6.76, 5.01], "Mg44": [1.37, 3.26, 5.03], "O45": [3.25, 1.27, 1.29], "O46": [4.48, 5.37, 9.58], "O47": [2.63, 7.43, 3.85], "O48": [1.04, 8.44, 9.01], "O49": [4.62, 4.54, 7.04], "O50": [3.19, 4.61, 4.5], "O51": [8.31, 3.09, 5.68], "O52": [8.67, 1.04, 7.57], "O53": [1.17, 0.63, 8.26], "O54": [7.57, 4.23, 0.18], "O55": [0.3, 1.49, 5.36], "O56": [2.46, 2.87, 9.02], "O57": [6.73, 2.59, 2.36], "O58": [9.47, 3.14, 2.0], "O59": [7.78, 7.21, 5.97], "O60": [6.44, 10.02, 9.43], "O61": [7.67, 7.18, 2.67], "O62": [0.44, 3.57, 6.93], "O63": [4.27, 2.52, 3.14], "O64": [5.5, 8.2, 1.16], "O65": [8.5, 9.8, 5.03], "O66": [2.54, 6.92, 0.66], "O67": [5.88, 3.38, 5.03], "O68": [8.71, 8.76, 7.62], "O69": [2.98, 9.26, 1.77], "O70": [1.73, 5.55, 8.79], "O71": [5.24, 2.89, 0.17], "O72": [3.17, 2.18, 5.63], "O73": [6.64, 7.19, 8.77], "O74": [5.64, 0.32, 1.32], "O75": [7.9, 4.92, 7.66], "O76": [9.32, 6.39, 9.23], "O77": [0.14, 8.65, 1.71], "O78": [5.43, 0.59, 4.91], "O79": [5.48, 1.95, 7.55], "O80": [5.45, 5.27, 1.91], "O81": [2.43, 11.02, 3.89], "O82": [-0.14, 8.08, 4.34], "O83": [3.36, -0.14, 9.6], "O84": [0.92, 1.26, 0.61], "O85": [2.45, 7.29, 6.71], "O86": [10.0, 3.5, 9.45], "O87": [0.29, 0.18, 2.87], "O88": [7.74, 9.83, 1.75], "O89": [5.58, 6.46, 4.23], "O90": [3.52, 10.31, 6.87], "O91": [0.55, 9.61, 6.58], "O92": [10.09, 6.56, 6.64], "O93": [2.58, 4.32, 1.26], "O94": [8.13, 1.36, 0.19], "O95": [7.96, 1.1, 4.1], "O96": [-0.27, 6.12, 2.09], "O97": [4.14, 8.21, 8.82], "O98": [6.49, 10.28, 6.78], "O99": [9.13, 10.2, 9.5], "O100": [7.89, 4.6, 3.61], "O101": [4.93, 7.65, 6.36], "O102": [0.27, 4.95, 4.59], "O103": [1.63, 2.76, 3.06], "O104": [6.18, 9.08, 4.08], "Te105": [1.14, 7.04, 7.9]}}, "gap_in_hse06_ev": 5.14, "gap_in_r2scan_ev": 4.09, "levels": [{"charges": "+3/+2", "above_valence_edge_in_hse06_ev": 0.59, "below_conduction_edge_in_hse06_ev": 4.55, "above_valence_edge_in_r2scan_ev": -0.4}, {"charges": "+2/+1", "above_valence_edge_in_hse06_ev": 0.56, "below_conduction_edge_in_hse06_ev": 4.57, "above_valence_edge_in_r2scan_ev": -0.2}, {"charges": "+1/0", "above_valence_edge_in_hse06_ev": 3.88, "below_conduction_edge_in_hse06_ev": 1.26, "above_valence_edge_in_r2scan_ev": 2.99}, {"charges": "+3/+1", "above_valence_edge_in_hse06_ev": 0.58, "below_conduction_edge_in_hse06_ev": 4.56, "above_valence_edge_in_r2scan_ev": -0.3}], "vertical_levels": [{"from_charge": "+3", "to_charge": "+2", "above_valence_edge_in_hse06_ev": 3.39, "below_conduction_edge_in_hse06_ev": 1.75}, {"from_charge": "+2", "to_charge": "+3", "above_valence_edge_in_hse06_ev": -1.31, "below_conduction_edge_in_hse06_ev": 6.45, "notes_on_hse06": ["Here it lies within the valence band."]}, {"from_charge": "+2", "to_charge": "+1", "above_valence_edge_in_hse06_ev": 2.0, "below_conduction_edge_in_hse06_ev": 3.14}, {"from_charge": "+1", "to_charge": "+2", "above_valence_edge_in_hse06_ev": -0.64, "below_conduction_edge_in_hse06_ev": 5.78, "notes_on_hse06": ["Here it lies within the valence band."]}, {"from_charge": "+1", "to_charge": "0", "above_valence_edge_in_hse06_ev": 5.64, "below_conduction_edge_in_hse06_ev": -0.5, "notes_on_hse06": ["Here it lies within the conduction band."]}, {"from_charge": "0", "to_charge": "+1", "above_valence_edge_in_hse06_ev": 1.76, "below_conduction_edge_in_hse06_ev": 3.38}], "u_by_charge_in_hse06_ev": {"+2": -0.02, "+1": 3.32}, "states_in_hse06": [{"charge": "+3", "unpaired_electrons": 0, "lowest_of_the_charges_tried_at_fermi_levels": "below 0.58 eV", "formation_energy_in_r2scan_ev": 5.81, "correction_included_in_hse06_ev": 2.65, "bonds_of_the_added_Te": "O at 1.81, O at 1.86, O at 1.92, O at 1.96, O at 2.00, O at 2.06 Å", "other_minima": [{"uncorrected_energy_over_this_in_hse06_ev": 0.85, "unpaired_electrons": 2, "carriers": "some trapped elsewhere in the film"}], "unpaired_electrons_tried_in_either_method": [0, 2], "starts": {"HSE06": 2, "r²SCAN": 14}, "largest_force_ev_per_angstrom": 0.034, "relaxed_positions_of_atoms_that_moved_over_0.15_angstrom": {"Al1": [-0.05, 9.79, 8.54], "Al6": [9.21, 8.39, 5.76], "Al8": [3.88, 8.77, 7.29], "Al11": [5.28, 0.59, 6.71], "Al19": [8.72, 4.74, 9.11], "Al21": [5.8, 8.4, 9.8], "Al27": [7.94, 7.0, 7.81], "Mg30": [2.08, 0.64, 6.48], "Mg31": [3.9, 7.41, 2.32], "Mg33": [0.76, 7.15, 0.83], "Mg34": [3.84, 6.4, 5.2], "Mg35": [9.18, 4.69, 5.88], "Mg36": [2.84, 8.77, 10.17], "Mg37": [4.88, 6.36, 7.97], "Mg38": [1.8, 9.11, 3.33], "Mg43": [1.11, 6.42, 4.56], "O48": [1.04, 8.41, 9.34], "O49": [4.44, 4.75, 6.89], "O53": [1.19, 0.41, 8.23], "O58": [9.43, 3.16, 1.86], "O66": [2.7, 6.87, 0.77], "O68": [8.56, 8.78, 7.68], "O73": [6.61, 7.09, 8.92], "O76": [9.52, 6.41, 8.79], "O77": [0.2, 8.66, 1.86], "O79": [5.43, 2.12, 7.5], "O82": [-0.18, 7.95, 4.47], "O85": [2.68, 7.39, 7.13], "O91": [0.48, 8.79, 6.97], "O92": [10.65, 5.91, 6.38], "O97": [4.28, 8.27, 8.93], "O102": [0.19, 4.7, 4.46], "Te105": [1.0, 7.14, 7.89]}}, {"charge": "+2", "unpaired_electrons": 1, "carriers": "on or beside the defect", "formation_energy_in_r2scan_ev": 5.42, "correction_included_in_hse06_ev": 1.21, "bonds_of_the_added_Te": "O at 1.85, O at 1.86, O at 2.03, O at 2.07, O at 2.20 Å", "atoms_with_most_spin": [{"atom": "Te105", "spin": 0.29}, {"atom": "O48", "spin": 0.24, "from_the_added_atom_angstrom": 2.1, "bonds": "Al at 1.81, Mg at 1.99, Te at 2.07, Mg at 2.12 Å"}, {"atom": "O85", "spin": 0.22, "from_the_added_atom_angstrom": 1.9, "bonds": "Te at 1.85, Mg at 1.99, Mg at 2.06 Å"}], "unpaired_electrons_tried_in_either_method": [1], "starts": {"HSE06": 1, "r²SCAN": 14}, "largest_force_ev_per_angstrom": 0.017, "relaxed_positions_of_atoms_that_moved_over_0.15_angstrom": {"Al1": [-0.01, 9.89, 8.48], "Al6": [9.27, 8.3, 5.83], "Al8": [4.66, 9.18, 7.29], "Al11": [5.27, 0.79, 6.66], "Al21": [5.82, 8.35, 9.79], "Mg30": [2.04, 0.4, 6.43], "Mg31": [3.82, 7.43, 2.02], "Mg35": [9.31, 4.74, 6.09], "Mg38": [1.81, 9.13, 3.16], "Mg39": [6.67, 3.63, 6.82], "Mg43": [1.21, 6.42, 4.27], "O47": [2.73, 7.43, 3.61], "O48": [0.93, 8.52, 9.21], "O69": [3.07, 9.25, 1.64], "O76": [9.2, 6.42, 9.47], "O79": [5.6, 2.15, 7.61], "O82": [-0.16, 7.9, 4.48], "O85": [2.15, 6.51, 6.1], "O90": [3.64, 10.53, 6.91], "O91": [0.78, 9.17, 6.75], "O92": [9.94, 6.58, 6.93], "O96": [-0.07, 6.13, 2.34], "O97": [4.3, 8.36, 8.82], "O98": [6.25, 10.18, 6.9], "O102": [0.21, 4.75, 4.6], "Te105": [1.39, 7.4, 7.53]}}, {"charge": "+1", "unpaired_electrons": 0, "carriers": "on or beside the defect", "lowest_of_the_charges_tried_at_fermi_levels": "above 0.58 eV and below 3.88 eV", "formation_energy_in_r2scan_ev": 5.22, "correction_included_in_hse06_ev": 0.39, "bonds_of_the_added_Te": "O at 1.86, O at 1.90, O at 2.11, O at 2.29, O at 2.33 Å", "unpaired_electrons_tried_in_either_method": [0, 2], "starts": {"HSE06": 1, "r²SCAN": 32}, "largest_force_ev_per_angstrom": 0.01, "relaxed_positions_of_atoms_that_moved_over_0.15_angstrom": {"Al1": [-0.05, 9.89, 8.53], "Al8": [4.64, 9.18, 7.3], "Al11": [5.21, 0.8, 6.64], "Al21": [5.83, 8.35, 9.79], "Al27": [8.25, 6.95, 7.97], "Mg31": [3.81, 7.43, 1.97], "Mg35": [9.36, 4.78, 6.12], "Mg38": [1.81, 9.12, 3.13], "Mg39": [6.68, 3.63, 6.81], "Mg43": [1.2, 6.41, 4.23], "O47": [2.73, 7.42, 3.57], "O48": [0.85, 8.65, 9.32], "O66": [2.58, 6.94, 0.52], "O69": [3.07, 9.26, 1.61], "O76": [9.18, 6.42, 9.5], "O79": [5.59, 2.15, 7.6], "O82": [-0.17, 7.9, 4.49], "O85": [2.08, 6.48, 5.99], "O90": [3.6, 10.52, 6.9], "O91": [0.73, 9.26, 6.73], "O92": [9.98, 6.65, 6.96], "O96": [-0.08, 6.14, 2.35], "O97": [4.32, 8.37, 8.84], "O98": [6.22, 10.2, 6.91], "O99": [8.99, 10.28, 9.6], "O102": [0.21, 4.74, 4.58], "Te105": [1.5, 7.45, 7.48]}}, {"charge": "0", "unpaired_electrons": 1, "carriers": "on or beside the defect", "lowest_of_the_charges_tried_at_fermi_levels": "above 3.88 eV", "formation_energy_in_r2scan_ev": 8.21, "bonds_of_the_added_Te": "O at 1.88, O at 2.05, O at 2.08, O at 2.37, Al at 2.77 Å", "atoms_with_most_spin": [{"atom": "Te105", "spin": 0.34}, {"atom": "Al8", "spin": 0.2, "from_the_added_atom_angstrom": 2.8, "bonds": "O at 1.72, O at 1.74, O at 1.75, Te at 2.77 Å"}, {"atom": "O92", "spin": 0.15, "from_the_added_atom_angstrom": 2.0, "bonds": "Al at 1.96, Al at 1.98, Te at 2.05, Mg at 2.07 Å"}], "other_minima": [{"uncorrected_energy_over_this_in_hse06_ev": 0.06, "unpaired_electrons": 1}], "unpaired_electrons_tried_in_either_method": [1], "starts": {"HSE06": 2, "r²SCAN": 26}, "largest_force_ev_per_angstrom": 0.043, "relaxed_positions_of_atoms_that_moved_over_0.15_angstrom": {"Al1": [-0.07, 9.9, 8.52], "Al6": [9.24, 8.3, 5.82], "Al8": [3.86, 8.88, 7.32], "Al11": [5.32, 0.61, 6.69], "Mg31": [3.81, 7.42, 2.03], "Mg34": [3.69, 6.48, 4.98], "Mg35": [9.35, 4.79, 6.11], "Mg38": [1.75, 9.11, 3.16], "Mg43": [1.14, 6.43, 4.25], "O47": [2.69, 7.42, 3.61], "O48": [0.87, 8.74, 9.37], "O56": [2.47, 2.75, 8.93], "O59": [7.63, 7.31, 6.06], "O70": [1.85, 5.39, 8.79], "O76": [9.2, 6.41, 9.42], "O82": [-0.19, 7.93, 4.42], "O85": [2.01, 6.41, 6.01], "O90": [3.56, 10.52, 6.89], "O91": [0.67, 9.28, 6.7], "O92": [9.82, 6.69, 6.78], "O96": [-0.13, 6.14, 2.3], "O97": [4.22, 8.29, 8.92], "O99": [8.97, 10.3, 9.58], "O101": [4.72, 7.69, 6.37], "O102": [0.19, 4.74, 4.56], "Te105": [1.46, 7.5, 7.44]}}]}